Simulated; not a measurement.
{"formula": "RbKB2Br8", "space_group": "R-3", "property": "effective masses", "method": {"name": "r²SCAN+rVV10 without spin–orbit coupling or phonons, as the bare bands' conductivity masses, averaged over each edge's carriers at 300 K", "program": "The DFT code and BoltzTraP2 26.3.1", "known_error": "We have no test on bands as narrow as its holes', whose masses depend strongly on the functional, and whose real carriers often hop as small polarons, while in our tests the electrons' masses of 12 semiconductors were 8% off HSE06's."}, "notes": ["A carrier's mass is the harmonic mean over directions.", "The distance to the next band is the least at one k-point, among the states within 0.1 eV of the edge.", "Spin–orbit coupling splits a degenerate valence top, and can make the holes' density-of-states mass lighter.", "The remaining notes are on the crystal's structure and ground state.", "The gap of a halide in r²SCAN+rVV10 is typically 25 to 35% too narrow, by our tests."], "structure": {"cell": {"a": 6.638, "c": 28.656}, "sites": [["Rb", "3a", 0, 0, 0], ["K", "3b", 0, 0, 0.5], ["B", "6c", 0, 0, 0.2579], ["Br", "6c", 0, 0, 0.3281], ["Br", "18f", 0.0199, 0.4142, 0.4327]], "relaxed_in": "r²SCAN+rVV10", "starting_structure": "a calculated one from the Alexandria database"}, "values": {"electron_mass_mₑ": 1.5, "electron_masses_by_direction_mₑ": {"in the ab plane": 1.4, "along c": 1.7}, "electron_density_of_states_mass_mₑ": 1.4, "effective_density_of_conduction_states_at_300_K_per_cm3": 4e+19, "conduction_bottom_at": "Γ", "distance_to_the_next_conduction_band_eV": 0.07, "hole_mass_mₑ": 4.8, "hole_masses_by_direction_mₑ": {"in the ab plane": 5.9, "along c": 3.5}, "hole_density_of_states_mass_mₑ": 6.8, "effective_density_of_valence_states_at_300_K_per_cm3": 4.4e+20, "valence_top_at": "Γ", "distance_to_the_next_valence_band_eV": 0.0}, "ground_state": {"method": "r²SCAN+rVV10", "program": "dft", "energy_above_hull_meV_per_atom": 1, "magnetic_order": "none"}, "notes_on_the_results": {"notes": ["Two bands meet at the valence top, to within 5 meV."]}, "run_times": {"this_property": ["r²SCAN+rVV10 single point with band energies, 6 runs (12 atoms, 32 k-points): from 6 s (bands at 35 k-points) to 13 s (bands at 320 k-points) on 16 vCPUs, summing to 62 s.", "BoltzTraP2, band interpolation and Boltzmann transport (12 atoms, 9 bands, 558 irreducible k-points): 20 s on 4 vCPUs (Intel Xeon).", "Together these used 18 vCPU-minutes."]}}